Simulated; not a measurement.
{"series": "Wet etching by Br₂, as an oxidant, with 3 further water molecules: Si–SiH₃, with OH or SiH₃ on the centre", "what_changes": "the number of SiH₃ groups on the centre", "about": "These values are gathered from the members' own records, and the series may have further members that aren't given here. A pair of members is compared in the methods that have both. The methods disagree on it if two put it in opposite orders, each by more than any stated margin, and it's otherwise too close to tell if one is within that margin. Signs are counted likewise. A percentage is null where the mean size is within the margin. Agreement between methods doesn't show that they're right.", "quantities": [{"quantity": "the free-energy barrier at 25 °C, in kJ/mol, as the largest rise from the separate reactants, their complex or an intermediate", "methods_and_checks": ["Each cluster is a free molecule, whose name gives the bond that breaks after a dash, or as atoms 1 and 2 of its SMILES, and one step's rate isn't a film's etch rate. The functionals' values are def2-TZVPD single points by PySCF 2.15.1, in SMD water unless another continuum is named, on B3LYP-D4's structures, which a learned potential proposed, and with B3LYP-D4's vibrations. Any CCSD(T) is Psi4 1.11's DLPNO, with MP2's correction to the basis limit and ωB97M-V's solvation. The separate reactants are the cluster alone, and the etchant with its waters, each at 1 mol/L but for water, which is pure. Every method's barrier is along the path whose top is the lowest found by ωB97M-V, though it may start from a minimum beside that path, and every method's highest free energy is on that same path, which needn't be the lowest by the other methods. These calculations missed their check against measurements. ωB97M-V's barriers are 13 kJ/mol (17%) off on average for molecules in water, and order 49 of 53 clearly different pairs rightly, but its differences are about as far off as the measured ones are large. Against films' etch rates it's 27 kJ/mol (30%) off for Si, Ge and their compounds, and 44 (54%) too low for metals' oxides. It orders only 24 of 35 clear pairs of films rightly, and wrongly makes nitride faster than silica in dilute HF, and Ge slower than Si in H₂O₂.", "The products' complex is the lowest oxidised form that was found, which may lie further steps beyond the last saddle."], "members": [{"member": "Si(OH)₃–SiH₃", "note": "Oxidation in one step. Its record lists a doubt.", "ωB97M-V": 82.7, "PBE0-D3(BJ)": 54.9, "r²SCAN-D4": 38.3, "LC-ωPBE-D3(BJ)": 94.7, "ωB97M-V in C-PCM": 82.2}, {"member": "Si(SiH₃)(OH)₂–SiH₃", "note": "Oxidation in one step.", "ωB97M-V": 70.3, "PBE0-D3(BJ)": 44.6, "r²SCAN-D4": 32.7, "LC-ωPBE-D3(BJ)": 79.1, "ωB97M-V in C-PCM": 69.9}, {"member": "Si(SiH₃)₂(OH)–SiH₃", "note": "Oxidation in one step. Its record lists a doubt.", "ωB97M-V": 79.9, "PBE0-D3(BJ)": 51.5, "r²SCAN-D4": 40.7, "LC-ωPBE-D3(BJ)": 89.4, "ωB97M-V in C-PCM": 79.4}], "agreement": {"margin": 4.0, "all methods": {"on_each_member's_sign": {"agree": 3, "disagree": 0}, "on_each_pair's_order": {"agree": 2, "disagree": 0, "too_close_to_tell": 1}}, "PBE0-D3(BJ) against ωB97M-V": {"on_each_member's_sign": {"agree": 3, "disagree": 0}, "on_each_pair's_order": {"agree": 2, "disagree": 0, "too_close_to_tell": 1}, "mean_difference": -27.3, "mean_absolute_difference_as_percent_of_the_mean_size": 35.2, "mean_absolute_difference_in_changes_between_members_as_percent_of_their_mean_size": 21.8}, "r²SCAN-D4 against ωB97M-V": {"on_each_member's_sign": {"agree": 3, "disagree": 0}, "on_each_pair's_order": {"agree": 2, "disagree": 0, "too_close_to_tell": 1}, "mean_difference": -40.4, "mean_absolute_difference_as_percent_of_the_mean_size": 52.0, "mean_absolute_difference_in_changes_between_members_as_percent_of_their_mean_size": 54.8}, "LC-ωPBE-D3(BJ) against ωB97M-V": {"on_each_member's_sign": {"agree": 3, "disagree": 0}, "on_each_pair's_order": {"agree": 2, "disagree": 0, "too_close_to_tell": 1}, "mean_difference": 10.1, "mean_absolute_difference_as_percent_of_the_mean_size": 13.0, "mean_absolute_difference_in_changes_between_members_as_percent_of_their_mean_size": 25.8}, "ωB97M-V in C-PCM against ωB97M-V": {"on_each_member's_sign": {"agree": 3, "disagree": 0}, "on_each_pair's_order": {"agree": 2, "disagree": 0, "too_close_to_tell": 1}, "mean_difference": -0.467, "mean_absolute_difference_as_percent_of_the_mean_size": 0.6, "mean_absolute_difference_in_changes_between_members_as_percent_of_their_mean_size": 0.8}}}, {"quantity": "the path's highest free energy above the separate reactants at 25 °C, in kJ/mol", "methods_and_checks": ["Each cluster is a free molecule, whose name gives the bond that breaks after a dash, or as atoms 1 and 2 of its SMILES, and one step's rate isn't a film's etch rate. The functionals' values are def2-TZVPD single points by PySCF 2.15.1, in SMD water unless another continuum is named, on B3LYP-D4's structures, which a learned potential proposed, and with B3LYP-D4's vibrations. Any CCSD(T) is Psi4 1.11's DLPNO, with MP2's correction to the basis limit and ωB97M-V's solvation. The separate reactants are the cluster alone, and the etchant with its waters, each at 1 mol/L but for water, which is pure. Every method's barrier is along the path whose top is the lowest found by ωB97M-V, though it may start from a minimum beside that path, and every method's highest free energy is on that same path, which needn't be the lowest by the other methods. These calculations missed their check against measurements. ωB97M-V's barriers are 13 kJ/mol (17%) off on average for molecules in water, and order 49 of 53 clearly different pairs rightly, but its differences are about as far off as the measured ones are large. Against films' etch rates it's 27 kJ/mol (30%) off for Si, Ge and their compounds, and 44 (54%) too low for metals' oxides. It orders only 24 of 35 clear pairs of films rightly, and wrongly makes nitride faster than silica in dilute HF, and Ge slower than Si in H₂O₂.", "The products' complex is the lowest oxidised form that was found, which may lie further steps beyond the last saddle."], "members": [{"member": "Si(OH)₃–SiH₃", "ωB97M-V": 82.7, "PBE0-D3(BJ)": 54.9, "r²SCAN-D4": 38.3, "LC-ωPBE-D3(BJ)": 94.7, "ωB97M-V in C-PCM": 82.2}, {"member": "Si(SiH₃)(OH)₂–SiH₃", "ωB97M-V": 70.3, "PBE0-D3(BJ)": 44.6, "r²SCAN-D4": 32.7, "LC-ωPBE-D3(BJ)": 79.1, "ωB97M-V in C-PCM": 69.9}, {"member": "Si(SiH₃)₂(OH)–SiH₃", "ωB97M-V": 79.9, "PBE0-D3(BJ)": 51.5, "r²SCAN-D4": 40.7, "LC-ωPBE-D3(BJ)": 89.4, "ωB97M-V in C-PCM": 79.4}], "agreement": {"margin": 4.0, "all methods": {"on_each_member's_sign": {"agree": 3, "disagree": 0}, "on_each_pair's_order": {"agree": 2, "disagree": 0, "too_close_to_tell": 1}}, "PBE0-D3(BJ) against ωB97M-V": {"on_each_member's_sign": {"agree": 3, "disagree": 0}, "on_each_pair's_order": {"agree": 2, "disagree": 0, "too_close_to_tell": 1}, "mean_difference": -27.3, "mean_absolute_difference_as_percent_of_the_mean_size": 35.2, "mean_absolute_difference_in_changes_between_members_as_percent_of_their_mean_size": 21.8}, "r²SCAN-D4 against ωB97M-V": {"on_each_member's_sign": {"agree": 3, "disagree": 0}, "on_each_pair's_order": {"agree": 2, "disagree": 0, "too_close_to_tell": 1}, "mean_difference": -40.4, "mean_absolute_difference_as_percent_of_the_mean_size": 52.0, "mean_absolute_difference_in_changes_between_members_as_percent_of_their_mean_size": 54.8}, "LC-ωPBE-D3(BJ) against ωB97M-V": {"on_each_member's_sign": {"agree": 3, "disagree": 0}, "on_each_pair's_order": {"agree": 2, "disagree": 0, "too_close_to_tell": 1}, "mean_difference": 10.1, "mean_absolute_difference_as_percent_of_the_mean_size": 13.0, "mean_absolute_difference_in_changes_between_members_as_percent_of_their_mean_size": 25.8}, "ωB97M-V in C-PCM against ωB97M-V": {"on_each_member's_sign": {"agree": 3, "disagree": 0}, "on_each_pair's_order": {"agree": 2, "disagree": 0, "too_close_to_tell": 1}, "mean_difference": -0.467, "mean_absolute_difference_as_percent_of_the_mean_size": 0.6, "mean_absolute_difference_in_changes_between_members_as_percent_of_their_mean_size": 0.8}}}, {"quantity": "the free energy of the whole reaction with the neutral reagent, between separate molecules with no explicit water at 25 °C, in kJ/mol", "methods_and_checks": ["Each cluster is a free molecule, whose name gives the bond that breaks after a dash, or as atoms 1 and 2 of its SMILES, and one step's rate isn't a film's etch rate. The functionals' values are def2-TZVPD single points by PySCF 2.15.1, in SMD water unless another continuum is named, on B3LYP-D4's structures, which a learned potential proposed, and with B3LYP-D4's vibrations. Any CCSD(T) is Psi4 1.11's DLPNO, with MP2's correction to the basis limit and ωB97M-V's solvation. The separate reactants are the cluster alone, and the etchant with its waters, each at 1 mol/L but for water, which is pure.", "Against eight measured equilibria, ωB97M-V's net reactions are 28 kJ/mol (109%) too favourable for the four in which HF replaces a borate's OH, and 6 (47%) off on average for the rest."], "members": [{"member": "Si(OH)₃–SiH₃", "ωB97M-V": -302.1, "PBE0-D3(BJ)": -288.0, "r²SCAN-D4": -297.7, "LC-ωPBE-D3(BJ)": -299.4, "CCSD(T)": -296.6, "ωB97M-V in C-PCM": -300.3}, {"member": "Si(SiH₃)(OH)₂–SiH₃", "ωB97M-V": -309.0, "PBE0-D3(BJ)": -293.6, "r²SCAN-D4": -302.7, "LC-ωPBE-D3(BJ)": -305.2, "CCSD(T)": -303.2, "ωB97M-V in C-PCM": -307.1}, {"member": "Si(SiH₃)₂(OH)–SiH₃", "ωB97M-V": -294.9, "PBE0-D3(BJ)": -279.0, "r²SCAN-D4": -287.0, "LC-ωPBE-D3(BJ)": -290.4, "CCSD(T)": -289.1, "ωB97M-V in C-PCM": -292.7}], "agreement": {"margin": 4.0, "all methods": {"on_each_member's_sign": {"agree": 3, "disagree": 0}, "on_each_pair's_order": {"agree": 3, "disagree": 0}}, "PBE0-D3(BJ) against ωB97M-V": {"on_each_member's_sign": {"agree": 3, "disagree": 0}, "on_each_pair's_order": {"agree": 3, "disagree": 0}, "mean_difference": 15.1, "mean_absolute_difference_as_percent_of_the_mean_size": 5.0, "mean_absolute_difference_in_changes_between_members_as_percent_of_their_mean_size": 12.8}, "r²SCAN-D4 against ωB97M-V": {"on_each_member's_sign": {"agree": 3, "disagree": 0}, "on_each_pair's_order": {"agree": 3, "disagree": 0}, "mean_difference": 6.2, "mean_absolute_difference_as_percent_of_the_mean_size": 2.1, "mean_absolute_difference_in_changes_between_members_as_percent_of_their_mean_size": 24.8}, "LC-ωPBE-D3(BJ) against ωB97M-V": {"on_each_member's_sign": {"agree": 3, "disagree": 0}, "on_each_pair's_order": {"agree": 3, "disagree": 0}, "mean_difference": 3.67, "mean_absolute_difference_as_percent_of_the_mean_size": 1.2, "mean_absolute_difference_in_changes_between_members_as_percent_of_their_mean_size": 12.8}, "CCSD(T) against ωB97M-V": {"on_each_member's_sign": {"agree": 3, "disagree": 0}, "on_each_pair's_order": {"agree": 3, "disagree": 0}, "mean_difference": 5.7, "mean_absolute_difference_as_percent_of_the_mean_size": 1.9, "mean_absolute_difference_in_changes_between_members_as_percent_of_their_mean_size": 2.1}, "ωB97M-V in C-PCM against ωB97M-V": {"on_each_member's_sign": {"agree": 3, "disagree": 0}, "on_each_pair's_order": {"agree": 3, "disagree": 0}, "mean_difference": 1.97, "mean_absolute_difference_as_percent_of_the_mean_size": 0.7, "mean_absolute_difference_in_changes_between_members_as_percent_of_their_mean_size": 2.8}}}]}